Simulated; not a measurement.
{"title": "Mg in place of Ga, by its depth in GaN(11-20)", "sort": "surface segregation", "process": "epitaxy on GaN from the vapour, or its doping, pretreatment or contamination", "equation": "Mg (deep) + Ga (shallow) → Mg (shallow) + Ga (deep)", "surface": "GaN(11-20): the unreconstructed a-plane. It is clean.", "series": [{"series": "surface segregation, as the face changes (dopant: Mg; its sublattice: cation sites; crystal: GaN; cover: none)", "what_changes": "the face", "here": "(11-20)"}, {"series": "surface segregation, as the dopant changes (its sublattice: cation sites; crystal: GaN; face: (11-20); cover: none)", "what_changes": "the dopant", "here": "Mg"}, {"series": "surface segregation, as the crystal changes (dopant: Mg; its sublattice: cation sites; face: (11-20); cover: none)", "what_changes": "the crystal", "here": "GaN"}], "method": {"slab": "The slab has 8 atomic layers, and was built at the bulk's r²SCAN+rVV10 lattice constants. Its lowest layer is held, as is the underside's ending of H. The top's reconstruction and cover were chosen, and weren't tested against others. The dopant was relaxed from the lattice's sites. No other form, such as an interstitial, was searched for. For this record DFT relaxed all but the 32 held atoms of the slab's 144 (Ga₆₃MgN₆₄H₁₆), in a periodic cell of 11.01 by 10.35 Å at 90° (1.14 nm²) that is 25 Å high.", "dft": "Plane-wave PAW DFT in our DFT code, with a cutoff of 510 eV (around which the plane waves fade out), a 2×2 mesh of k-points shifted from Γ by 0.5 and 0.5 of a step, Gaussian smearing of 0.02 eV and a dipole correction. Structures were converged on r²SCAN+rVV10's own forces, to 0.03 eV/Å unless a doubt says otherwise, by our optimiser, in which a learned potential only chooses the next point. Each energy is then a single point with a search for lower electronic states, magnetic ones included. The values in HSE06-D3(BJ), rev-vdW-DF2 and RPBE are such single points on r²SCAN+rVV10's structures, and not those methods' own minima or saddles. RPBE has no dispersion term, so can put a state that dispersion binds, as it does a large adsorbed molecule, far too high.", "search": "Each slab was relaxed by DFT from the built lattice, with no search for rebuilt forms, so a lower form may exist.", "warnings": "The optimiser's points go through the program's interface for dynamics, which can warn of a trajectory's energy whenever the search jumps to an unrelated structure. A real change of electronic state at a given structure shows against its single point, and is then listed as a doubt."}, "known_errors": ["This sort of step missed our check against measurements. Against 6 measured segregation enthalpies on Si(001) and Ge(001), r²SCAN+rVV10 was off by 0.29 eV on average (53% of their mean size), and too low in 4. On the same structures the error was 0.30 eV (53%) in HSE06-D3(BJ), 0.26 eV (47%) in rev-vdW-DF2, 0.28 eV (51%) in RPBE. Of 9 differences over 0.3 eV between those cases, r²SCAN+rVV10 had the right sign in 8, and was off by 0.39 eV (72%) on average. The references are all one laboratory's, from growth that may not have reached equilibrium, and no compound was checked.", "On our structures, mostly of non-metals, VASP's single points repeated 133 of r²SCAN+rVV10's barriers to 0.008 eV on average (1% of their mean size), and 159 reaction energies to 0.012 eV (1%). A finer k-mesh moved such values by under 0.01 eV on average (under 1%), and by 0.17 eV at most.", "Segregation energies can depend more on the k-mesh than that average, where the dopant gives a carrier. A dopant can also give its carrier to the surface's own states, and its energy then needn't have levelled off by the deep reference's layer.", "Energies are electronic ones, extrapolated to no smearing, with no zero-point, thermal or entropy terms and no spin–orbit coupling. They hold for this slab and coverage, and the slab's size wasn't varied for this case."], "doubts": ["Some of these results are doubtful; see the notes after them."], "values": [{"quantity": "segregation energy to the top atomic layer", "definition": "The neutral slab's energy with the Mg atom there, less that with it in the fifth atomic layer, so it's negative where the shallower site is favoured. There is one Mg atom to 114 Å² of the face, so neither state is the dilute bulk's. A state whose carrier was spread out was also relaxed from the structure and moments of one in which it's trapped.", "eV": {"r²SCAN+rVV10": -0.75, "HSE06-D3(BJ)": -1.13, "rev-vdW-DF2": -0.49, "RPBE": -0.42}, "agreement": "The slab's 3 methods with dispersion agree on the sign, and span 0.64 eV, or 85% of r²SCAN+rVV10's value. RPBE, without dispersion, has the same sign as r²SCAN+rVV10."}, {"quantity": "segregation energy to the second atomic layer", "definition": "As for the value before, at this site.", "eV": {"r²SCAN+rVV10": -0.13, "HSE06-D3(BJ)": -0.58, "rev-vdW-DF2": 0.07, "RPBE": 0.11}, "agreement": "The slab's 3 methods with dispersion disagree on the sign, and span 0.65 eV, or 500% of r²SCAN+rVV10's value. RPBE, without dispersion, has the opposite sign to r²SCAN+rVV10."}, {"quantity": "segregation energy to the third atomic layer", "definition": "As for the value before, at this site.", "eV": {"r²SCAN+rVV10": -0.12, "HSE06-D3(BJ)": -0.14, "rev-vdW-DF2": -0.09, "RPBE": -0.08}, "agreement": "The slab's 3 methods with dispersion agree on the sign, and span 0.05 eV, or 42% of r²SCAN+rVV10's value. RPBE, without dispersion, has the same sign as r²SCAN+rVV10."}, {"quantity": "segregation energy to the fourth atomic layer", "definition": "As for the value before, at this site.", "eV": {"r²SCAN+rVV10": 0.02, "HSE06-D3(BJ)": -0.05, "rev-vdW-DF2": 0.04, "RPBE": 0.06}, "agreement": "The slab's 3 methods with dispersion disagree on the sign, and span 0.09 eV."}], "notes": ["HSE06-D3(BJ)'s values are less sure, since the program warned of the state “Mg in the third atomic layer” and the state “Mg in the fifth atomic layer” (gap may close)."], "states": {"about": "All of these are r²SCAN+rVV10's, unless a key names another method. An atom's number is its place in the cell, and a bonded neighbour is any atom within about 1.3 times the sum of the covalent radii, which at a saddle can be a mere contact. Atoms' moments are Hirshfeld's. A slab's gap and edges are those of the whole thin slab at its k-points, surface states and underside included, so they aren't the material's own. Those points omit Γ, so they can overstate even the slab's gap, and serve only to compare states. The dipole is the whole cell's, and is positive where its positive end is on top.", "each": [{"state": "Mg in the top atomic layer", "formula": "Ga₆₃MgN₆₄H₁₆", "forms_relaxed_by_dft": 1, "bonded_neighbours_Å": {"Mg10": "N7 1.98, N24 2.04, N12 2.04"}, "bader_charges_e": {"Mg10": 1.7}, "moments_muB": {"cell": 1.0, "N12": 0.74}, "gap_eV": {"r²SCAN+rVV10": 0.7, "HSE06-D3(BJ)": 1.58}, "band_edges_from_the_vacuum_eV": {"r²SCAN+rVV10": {"highest_filled": -5.64, "lowest_empty": -4.95}, "HSE06-D3(BJ)": {"highest_filled": -6.03, "lowest_empty": -4.45}}, "dipole_e_Å": 0.25, "positions_Å": "N7 4.50 4.55 18.50; Mg10 6.41 5.07 18.53; N12 6.40 7.10 18.37; N24 7.36 4.56 16.81"}, {"state": "Mg in the second atomic layer", "formula": "Ga₆₃MgN₆₄H₁₆", "forms_relaxed_by_dft": 1, "bonded_neighbours_Å": {"Mg22": "N20 2.00, N24 2.02, N36 2.06, N4 2.07"}, "bader_charges_e": {"Mg22": 1.7}, "moments_muB": {"cell": 1.0, "N4": 0.71}, "gap_eV": {"r²SCAN+rVV10": 0.41, "HSE06-D3(BJ)": 1.26}, "band_edges_from_the_vacuum_eV": {"r²SCAN+rVV10": {"highest_filled": -5.96, "lowest_empty": -5.55}, "HSE06-D3(BJ)": {"highest_filled": -6.31, "lowest_empty": -5.05}}, "dipole_e_Å": 0.2, "positions_Å": "N4 6.28 1.87 18.43; N20 9.28 1.94 16.85; Mg22 7.41 2.63 16.87; N24 7.34 4.64 16.85; N36 6.39 1.95 15.21"}, {"state": "Mg in the third atomic layer", "formula": "Ga₆₃MgN₆₄H₁₆", "forms_relaxed_by_dft": 2, "bonded_neighbours_Å": {"Mg42": "N56 2.03, N39 2.04, N44 2.06, N24 2.07"}, "bader_charges_e": {"Mg42": 1.69}, "moments_muB": {"cell": 1.0}, "gap_eV": {"r²SCAN+rVV10": 0.08, "HSE06-D3(BJ)": 0.2}, "band_edges_from_the_vacuum_eV": {"HSE06-D3(BJ)": {"highest_filled": -6.47, "lowest_empty": -6.27}}, "dipole_e_Å": 0.08, "positions_Å": "N24 7.39 4.52 16.96; N39 4.49 4.53 15.24; Mg42 6.43 5.17 15.24; N44 6.44 7.22 15.25; N56 7.38 4.53 13.57"}, {"state": "Mg in the fourth atomic layer", "formula": "Ga₆₃MgN₆₄H₁₆", "forms_relaxed_by_dft": 2, "bonded_neighbours_Å": {"Mg54": "N52 2.03, N68 2.04, N56 2.04, N36 2.04"}, "bader_charges_e": {"Mg54": 1.69}, "moments_muB": {"cell": 0.99, "N4": 0.12}, "gap_eV": {"r²SCAN+rVV10": 0.05, "HSE06-D3(BJ)": 0.19}, "band_edges_from_the_vacuum_eV": {"HSE06-D3(BJ)": {"highest_filled": -6.28, "lowest_empty": -6.09}}, "dipole_e_Å": 0.1, "positions_Å": "N36 6.38 1.94 15.34; N52 9.26 1.94 13.64; Mg54 7.34 2.59 13.66; N56 7.33 4.63 13.64; N68 6.38 1.94 11.99"}, {"state": "Mg in the fifth atomic layer", "formula": "Ga₆₃MgN₆₄H₁₆", "forms_relaxed_by_dft": 2, "bonded_neighbours_Å": {"Mg74": "N56 2.03, N88 2.04, N71 2.04, N76 2.04"}, "bader_charges_e": {"Mg74": 1.69}, "moments_muB": {"cell": 0.96}, "gap_eV": {"r²SCAN+rVV10": 0.05, "HSE06-D3(BJ)": 0.15}, "band_edges_from_the_vacuum_eV": {"HSE06-D3(BJ)": {"highest_filled": -6.57, "lowest_empty": -6.43}}, "dipole_e_Å": 0.11, "positions_Å": "N56 7.38 4.53 13.73; N71 4.49 4.53 12.07; Mg74 6.42 5.18 12.06; N76 6.43 7.22 12.07; N88 7.37 4.53 10.38"}]}, "notes_on_the_results": {"doubts": ["In the deep reference the dopant's carrier is spread out, while with the dopant in some shallower sites it's trapped on one other atom. Those values include that trapping, which a hybrid tends to favour."]}, "run_times": ["r²SCAN+rVV10 relaxation in our DFT code, with the learned potential PET-MAD choosing the steps, 8 runs (144 atoms): 396 to 3,043 s each on 16 vCPUs (AMD EPYC, Intel Xeon).", "r²SCAN+rVV10 single point in our DFT code, with a search for lower electronic states, 8 runs (144 atoms): 227 to 1,317 s each on 16 vCPUs (AMD EPYC, AMD EPYC 9755, Intel Xeon).", "rev-vdW-DF2 single point in our DFT code, with a search for lower electronic states, 5 runs (144 atoms): 215 to 931 s each on 16 vCPUs (AMD EPYC, Intel Xeon).", "RPBE single point in our DFT code, with a search for lower electronic states, 5 runs (144 atoms): 148 to 452 s each on 16 vCPUs (AMD EPYC, Intel Xeon).", "HSE06-D3(BJ) single point in our DFT code, with a search for lower electronic states, 5 runs (144 atoms): 895 to 1,802 s each on 32 vCPUs (AMD EPYC, AMD EPYC 9755, Intel Xeon)."]}